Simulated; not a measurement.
{"formula": "C4H14CuK2N6O8", "space_group": "P2_1/c", "property": "band gap and magnetic moments under pressure", "method": {"name": "r²SCAN+rVV10, from cells of slightly less and more volume with the shape and atoms relaxed, at 0 K", "program": "dft", "known_error": "In our tests of r²SCAN on nine mostly stiff crystals without moments, the gap's dE/d ln V was on average 1.0 eV from the measured one and its dE/dP 7 meV per GPa, though a soft crystal's error per GPa can be many times that, and those tests say nothing of a magnet's slopes."}, "notes": ["The remaining notes are on the crystal's structure and ground state.", "Without a U, the gap in r²SCAN+rVV10 of a compound with moments on an open d shell can be several times too narrow.", "r²SCAN+rVV10 can choose the wrong magnetic order, or give one to a crystal that really has none."], "caution": "Some of these results are doubtful; see the notes after them.", "structure": {"cell": {"a": 3.735, "b": 13.053, "c": 13.976, "beta": 102.59}, "sites": [["K", "4e", 0.2706, 0.0887, 0.3611], ["Cu", "2a", 0, 0, 0], ["C", "4e", 0.1276, 0.725, 0.4972], ["C", "4e", 0.2645, 0.6283, 0.3531], ["O", "4e", 0.116, 0.6837, 0.0277], ["O", "4e", 0.2325, 0.0629, 0.6197], ["O", "4e", 0.3638, 0.6447, 0.2732], ["O", "4e", 0.372, 0.1825, 0.7852], ["N", "4e", 0.0411, 0.6429, 0.5427], ["N", "4e", 0.1788, 0.5383, 0.3838], ["N", "4e", 0.2436, 0.7144, 0.4103], ["H", "4e", 0.0935, 0.1065, 0.567], ["H", "4e", 0.0826, 0.1656, 0.9026], ["H", "4e", 0.211, 0.0163, 0.8347], ["H", "4e", 0.2752, 0.1048, 0.6794], ["H", "4e", 0.3196, 0.7192, 0.8833], ["H", "4e", 0.4338, 0.6584, 0.6609], ["H", "4e", 0.5219, 0.7445, 0.7397]], "relaxed_in": "r²SCAN+rVV10", "starting_structure": "a measured one from the Crystallography Open Database"}, "values": {"gap_slope_with_pressure_meV_per_GPa": 5.3, "gap_slope_with_log_volume_eV": -0.11, "least_direct_gap_slope_with_log_volume_eV": 0.72, "log_moment_slope_with_log_volume": null, "hydrostatic_bulk_modulus_GPa": 20.3}, "ground_state": {"method": "r²SCAN+rVV10", "program": "dft", "energy_above_hull_meV_per_atom": 50, "band_gap_eV": 1.92, "magnetic_order": "ferromagnetic", "kind_of_order_is_decided_in_this_method": false}, "notes_on_the_results": {"notes": ["With 2% less and more volume (steps of 0.02 in ln V), and the shape and atoms relaxed, in the same magnetic order, the pressure changes by +0.43 and −0.39 GPa, which is a bulk modulus of 20.3 GPa. Each 1% of volume changes a by 0.54%, b by 0.36% and c by 0.10%, and the angles too.", "The r²SCAN+rVV10 gap changes by +2 meV when squeezed and by −2 meV when stretched, so dE/d ln V is −0.11 eV and dE/dP is 5.3 meV per GPa.", "The least direct gap changes by −14 meV when squeezed and by +15 meV when stretched, so its dE/d ln V is 0.72 eV and its dE/dP is −35.6 meV per GPa.", "The moments are too weak for a slope, at 0.034 μB per atom. From the squeezed cell to the stretched one, the integral of the spin density's size is 0.033, 0.034 and 0.034 μB per atom.", "A slope of under 1 eV in the volume is within the method's error, so even its sign is unsure.", "The remaining notes are on the crystal's structure and ground state.", "Its volume ends 6% smaller than in the measured structure from which it began.", "The magnetic order is undecided, since the lowest states are too close to rank with confidence."]}, "run_times": {"this_property": ["r²SCAN+rVV10 relaxation in a fixed cell, 9 runs (70 atoms, 56 k-points, spin-polarised): from 90 s (1 step) to 6.2 min (8 steps) on 16 vCPUs (Intel Xeon), summing to 34 min.", "r²SCAN+rVV10 single point with band energies, 3 runs (70 atoms, 56 k-points, bands at 29 k-points, spin-polarised): 80 s to 2.1 min each on 16 vCPUs (Intel Xeon), summing to 5.3 min.", "Together these used 10 vCPU-hours."]}}